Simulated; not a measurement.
{"formula": "Ag3TaSe4", "space_group": "P-43m", "property": "second-order optical susceptibility", "method": {"name": "r²SCAN perturbation theory to third order, for the electrons at low frequency with the ions held, on the structure from r²SCAN+rVV10", "program": "The DFT code, with our own scripts for the figures over directions", "known_error": "In our tests on 17 crystals with gaps over 1.5 eV in r²SCAN, a main entry was typically 15% from the one measured with infrared light and at worst 3 times it, in NaNO₂, and small entries were far rougher."}, "notes": ["The response has local fields but no excitons, and keeps r²SCAN's own gap, which is about 1.9 eV on its k-mesh, though a mesh can miss the band edges.", "d is half of χ⁽²⁾, in Voigt's notation with x, y and z along a, b and c. Symmetry, and Kleinman's at low frequency, gives the entries that aren't listed, and all change sign in the inverted crystal.", "A powder's d is Kurtz and Perry's root mean square over orientations, which ignores phase matching. The largest d is a size, without its sign.", "A direction in square brackets is a lattice vector's.", "The values leave out spin–orbit coupling.", "The remaining notes are on the crystal's structure and ground state.", "r²SCAN+rVV10 puts Cu's and Ag's filled d levels too high, so such a compound's gap is typically 0.6 to 1.1 eV too narrow, and can close."], "values": {"powder_d_pm_per_V": 2.56, "largest_d_with_pump_and_harmonic_polarised_alike_pm_per_V": 3.5, "light_polarised_for_that_d": "along [111]", "d_pm_per_V": {"d14": -3.03}, "refractive_index": 2.274, "miller_ratio_pm_per_V": 0.035}, "structure": {"cell": {"a": 6.152}, "sites": [["Ag", "3c", 0, 0.5, 0.5], ["Ta", "1b", 0.5, 0.5, 0.5], ["Se", "4e", 0.2679, 0.2679, 0.2679]], "relaxed_in": "r²SCAN+rVV10", "starting_structure": "a calculated one, made by putting other elements into a structure from the Materials Project or the Crystallography Open Database and relaxing it with the learned potential PET-OMat"}, "ground_state": {"method": "r²SCAN+rVV10", "program": "dft", "energy_above_hull_meV_per_atom": 11, "magnetic_order": "none"}, "notes_on_the_results": {"notes": ["Miller's ratio is the powder's d over the cube of the mean linear susceptibility. The run bounds its own numerical error at 0.02 pm/V in an entry of d."]}, "run_times": {"this_property": ["r²SCAN DFPT Raman tensors and χ⁽²⁾ with their ground state (8 atoms, 4×4×4 k-mesh, further k-points of its own for the field's response): 26 s on 16 vCPUs (AMD EPYC)."]}}